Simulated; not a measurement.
{"formula": "Ti2Ta2Co", "space_group": "I4/mmm", "property": "magnetic ground state among collinear orders", "method": {"name": "r²SCAN", "program": "dft", "known_error": "On metals of V to Ni other than oxides and halides in our tests, it told rightly whether a magnet has a net moment or is an antiferromagnet in 82 of 96, made strong magnets' net moments 14% too large on average, and gave moments to 13 of 22 that have no magnetic order. Its competing phases and elements may have used any of our builds. Put on one zero, their energies agreed within 0.13 meV per atom in nine of ten, but about one magnetic run in fifty ended in another state."}, "notes": ["The moments are spins alone, and a site's is that within a sphere whose radius is about 0.4 of its atom's shortest bond.", "The values with spin–orbit coupling rest on a further run, with no atom moved and the spins started along c. All the others leave it out.", "r²SCAN puts the magnetic metals Cr, Fe and Co too low in energy beside many of their compounds, so one that has been made can seem unstable, most of all where that element is among its competing phases.", "Plain r²SCAN's moments in the antiferromagnetic metals that we tested were about right where the measured ones are large, but 1 to 2 μB too high where those are about 2 μB or less. Plain r²SCAN also gives moments, small or large, to many metals that have no magnetic order."], "caution": "Some of these results are doubtful; see the notes after them.", "structure": {"cell": {"a": 3.123, "c": 16.386}, "sites": [["Ti", "4e", 0, 0, 0.4109], ["Ta", "4e", 0, 0, 0.1961], ["Co", "2a", 0, 0, 0]], "relaxed_in": "r²SCAN", "starting_structure": "a guess, made by putting other elements into a known structure and scaling its cell"}, "values": {"magnetic_order": "antiferromagnetic", "kind_of_order_is_decided_in_this_method": true, "net_moment_μB_per_formula_unit": 0.0, "site_moments_μB": {"Ti": [0.27, -0.27], "Ta": [0.03, -0.03], "Co": [1.35, -1.35]}, "with_spin_orbit": {"sizes_of_spin_moments_μB": {"Ti": 0.26, "Co": 1.35}}, "without_it_on_the_same_k_points": {"sizes_of_spin_moments_μB": {"Ti": 0.26, "Co": 1.35}}, "list_of_orders": [{"order": "the ground state's order (spins opposed in none of the Co–Co pairs at 3.11 Å and all at 8.57 Å)", "energy_meV_per_magnetic_atom": -10.0}, {"order": "spins opposed in none of the Co–Co pairs at 3.11 Å and half at 8.57 Å", "energy_meV_per_magnetic_atom": -5.1}, {"order": "parallel spins on Co", "energy_meV_per_magnetic_atom": 0}, {"order": "spins opposed in half of the Co–Co pairs at 3.11 Å and half at 8.57 Å", "energy_meV_per_magnetic_atom": 82}, {"order": "spins opposed in all of the Co–Co pairs at 3.11 Å and half at 8.57 Å", "energy_meV_per_magnetic_atom": 138}]}, "ground_state": {"method": "r²SCAN", "program": "dft", "energy_above_hull_meV_per_atom": 82}, "notes_on_the_results": {"notes": ["By their coarse meshes of k-points, the list's energies can be several meV off.", "Spins are parallel out to 6.98 Å, and opposed in all of the Co–Co pairs at 8.49 Å and in none at 8.83 Å. The spins form alternating (001) layers, 8.2 Å apart.", "This is the lowest state found from seven collinear starts. The list's distances and energies, per Co, are from rougher runs with fewer k-points, on the structure relaxed from parallel spins. With the two compared states relaxed and with the full k-points, this state lies 15.2 meV per Co below the state whose large Co spins are parallel. The list leaves out further states, from +127 up."]}}